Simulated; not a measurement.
{"series": "Guests put into the same voids of amorphous Ni₅₀Ta₅₀, in which only the guest changes", "guest": "In", "host": "amorphous Ni₅₀Ta₅₀", "what": "One extra In atom, put in turn into each cell's roomiest void and the roomiest that lies 4.5 Å or more from that, and the lowest way that was found out of the place in which it comes to rest. That can be the site of a host atom, which it has pushed away. These are single hops, often uphill or with neighbours moving too, and not a path across the film.", "method": "Plane-wave PAW DFT in our DFT code, in neutral cells at the host's own lattice, with a Gaussian smearing of 0.1 eV and no vibrational terms. r²SCAN relaxed the atoms to about 0.025 eV/Å, and ran climbing-image elastic bands to 0.06, at the one k-point (¼, ¼, ¼) and without the program's default test that a top has only one unstable direction. Its energies are single points with a search for lower electronic states, on a shifted 2×2×2 mesh, with a smooth cutoff centred on 510 eV, and are extrapolated to no smearing. PBEsol and RPBE have the same structures, scaled to the host's volume in that functional, with no relaxation or search of their own, so a very low barrier can come out negative. They start from r²SCAN's state, or for a foreign guest from V to Ni afresh, with a moment on it.", "search": "The learned potential PET-MAD-S 1.6 let the guest fall, up to six times, to any lower state that it found within 2 Å or behind a barrier under 0.3 eV. It then pulled it in up to 16 directions until it rested in a well 2 Å or more away, and relaxed up to six of those paths. r²SCAN ran up to four of the lowest. From r²SCAN's start, another learned potential then made bands to up to 32 points around the guest, and r²SCAN ran up to three of the lowest. Where r²SCAN met a lower start, both searches proposed again from there, for up to six rounds in all. r²SCAN's lowest band from the last start that moves the guest 1.8 Å or more is given, with any that ends in a well preferred.", "definitions": "The solution energy is the cell's with the guest, less the host's and that of an atom of the guest's element. Where the host relaxed to a lower state once the guest was taken out, that state is the reference (host_settled_by_eV). The barrier is the path's top over its start, and the top over the element is the sum of those two. Any settling of the glass along the path counts in its top and end. An element's reference is its crystal, relaxed in each functional: body-centred tetragonal In. A rate is (kT/h) exp(−barrier/kT), with that prefactor assumed, for a guest that is already at the start. It ignores the hop back, and so is no rate of diffusion. Neighbours lie within 0.45 Å of the sum of the two covalent radii. Charges and volumes are Bader's, and are null where the program warned of unstable basins at or beside the guest, and for Be, whose charges proved erratic. Moments are Hirshfeld's, and in a host that is otherwise no magnet a small one on the cell alone may be an artefact. atoms_near lists those within 3.6 Å of the guest, by their x, y and z from it in Å. band is at the one k-point, and gives each image's distance of the guest from its start in Å, and its energy in eV. Of the other bands, an unfinished one was usually stopped as too high, so its top is no saddle, and one to no well ends under 0.05 eV below its top. band's_warnings are the program's own codes. estimated_change_at_a_relaxed_volume_eV comes from the pressures and the bulk modulus, and isn't included in any value.", "lab_check": "This missed its check. In 16 scored cases in glasses of metals alone, the main method's mean barrier was on average 48% from the measured activation energy of diffusion (Hahn et al., 1987; Dörner and Mehrer, 1991; Sharma et al., 1994; Faupel et al., 2003; Rigoni et al., 2024), and too low in all, where our mark was 20%. So these single hops' barriers and rates shouldn't be taken for those of long-range diffusion. Changes between guests in one glass were off by a mean of 0.18 eV, or 65% of their measured size, and 8 of the 8 over 0.3 eV had the right sign. Ag's mean barrier in CuZr was 32% over a doubtful measurement that we had set aside beforehand. No solution energy was checked.", "known_errors": "Sites differ, so in nitrides and carbides a case's mean solution energy has a standard error of about 0.24 eV (34% of its typical size), and its mean barrier one of 0.23 eV (18%). In other hosts those are 0.16 eV (26%) and 0.18 eV (16%). A missed path leaves a barrier too high, and a missed site leaves a solution energy too high and usually its barrier too low. A settling of the glass that no run exposed counts as binding, and leaves a solution energy too low. The later rounds of the search lowered the first round's top by over 0.1 eV in 161 of 791 voids. In 5% of hops the motion across the top is chiefly the host's, so the barrier of the guest's own step may differ. In 15 cases, a search twice as hard from another seed moved 90 solution energies by a mean of 0.24 eV (31% of their mean size): 22 down and 14 up by over 0.1 eV, and at worst by 2.0. It moved 88 barriers by a mean of 0.29 eV (22% of their mean size): 22 down and 24 up by over 0.1 eV, and at worst by 2.5. It moved those 15 cases' mean barriers by a mean of 0.16 eV (12% of their mean size). Going from the one k-point to the mesh moved 1309 barriers of voids and vacancies by a mean of 0.05 eV (5% of their mean size), and a 3×3×3 mesh then moved 16 voids' barriers by a mean of 0.02 eV (1% of their mean size). VASP's r²SCAN, on the same structures, differed from 23 barriers by a mean of 0.005 eV (0.5% of their mean size). The test of a top's order left 13 voids' barriers unchanged, 12 of them in metallic glasses. Three more, in trial cells of nitrides, gave no comparison, as the repeat found a lower start. No larger cell was tried.", "the_host": {"cells": "3 periodic cells with no surface, chosen from four or five for a low energy and no strong Bragg peak, though so small a cell can be partly ordered or demixed. Learned potentials quenched them from the melt (NEP89, under 1 GPa, at about 2 and 8 K/ps). The learned PET-MAD-S 1.6 annealed each briefly and kept whichever of 450 or more local disturbances, swaps of unlike atoms among them, lowered it, and r²SCAN relaxed it to about zero stress. Such a glass can still settle further, and a deposited film can be more porous, less pure or crystalline.", "atoms_in_a_cell": {"Ni": 50, "Ta": 50}, "in_r²SCAN_without_spin": {"density_g_cm3": 13.91, "one_cell's_rough_bulk_modulus_GPa": 230, "states_at_the_Fermi_level_per_eV_and_atom": 0.83, "mean_Bader_charges_e": {"Ni": -0.81, "Ta": 0.81}}}, "over_the_voids": {"solution_energy_eV": {"count": 6, "mean": {"r²SCAN": 1.1, "PBEsol": 1.07, "RPBE": 1.22}, "r²SCAN's_range": [0.29, 1.96], "r²SCAN's_standard_error": 0.25, "methods'_agreement_beyond_0.05_eV": {"on_each_member's_sign": {"agree": 6, "disagree": 0}, "on_each_pair's_order": {"agree": 13, "disagree": 1, "too_close_to_tell": 1}}}, "barrier_eV": {"count": 6, "mean": {"r²SCAN": 1.81, "PBEsol": 1.82, "RPBE": 1.66}, "r²SCAN's_range": [1.17, 2.26], "r²SCAN's_standard_error": 0.16, "methods'_agreement_beyond_0.05_eV": {"on_each_member's_sign": {"agree": 6, "disagree": 0}, "on_each_pair's_order": {"agree": 14, "disagree": 0, "too_close_to_tell": 1}}}, "top_over_the_element_eV": {"count": 6, "mean": {"r²SCAN": 2.9, "PBEsol": 2.89, "RPBE": 2.88}, "r²SCAN's_range": [1.84, 3.57], "r²SCAN's_standard_error": 0.27, "methods'_agreement_beyond_0.05_eV": {"on_each_member's_sign": {"agree": 6, "disagree": 0}, "on_each_pair's_order": {"agree": 14, "disagree": 0, "too_close_to_tell": 1}}}}, "voids": [{"cell": 1, "took_the_site_of_a_host_atom": "Ni", "solution_energy_eV": {"r²SCAN": 1.39, "PBEsol": 1.45, "RPBE": 1.52}, "barrier_eV": {"r²SCAN": 1.68, "PBEsol": 1.68, "RPBE": 1.57}, "top_over_the_element_eV": {"r²SCAN": 3.07, "PBEsol": 3.13, "RPBE": 3.1}, "end_over_start_eV": {"r²SCAN": -0.31, "PBEsol": -0.33, "RPBE": -0.24}, "log10_of_the_hop's_rate_per_s": {"100 °C": {"r²SCAN": -9.7, "PBEsol": -9.7, "RPBE": -8.4, "spread": 1.3}, "400 °C": {"r²SCAN": 0.6, "PBEsol": 0.6, "RPBE": 1.4, "spread": 0.8}}, "in_r²SCAN": {"start's_distance_from_the_void_Å": 1.6, "at_the_start": {"neighbours": {"Ni": {"count": 6, "shortest_Å": 2.53, "mean_Å": 2.69}, "Ta": {"count": 6, "shortest_Å": 2.78, "mean_Å": 2.93}}, "charge_e": -0.02, "volume_Å³": 16.8, "moment_μB": 0.0, "atoms_near": "Ni 0.58 1.92 -1.54; Ni 2.44 0.53 -0.52; Ni -0.88 -2.04 -1.39; Ni 0.63 -0.20 -2.65; Ta 1.33 2.07 1.29; Ni -2.51 0.80 0.92; Ta -2.04 0.19 -1.91; Ta 0.74 -2.22 1.63; Ta -2.02 -1.92 0.64; Ni 2.17 -0.11 1.91; Ta -0.75 -0.32 2.81; Ta 1.39 -2.61 -1.60; Ta -1.77 2.92 -1.10"}, "host_atoms_displaced_over_1_Å_at_the_start": {"Ni": 1}, "rise_in_the_cell's_pressure_on_insertion_GPa": 3.47, "estimated_change_at_a_relaxed_volume_eV": {"solution_energy": -0.23, "barrier": -0.11}, "at_the_top": {"neighbours": {"Ni": {"count": 5, "shortest_Å": 2.43, "mean_Å": 2.56}, "Ta": {"count": 6, "shortest_Å": 2.77, "mean_Å": 3.03}}, "charge_e": 0.05, "volume_Å³": 17.5, "moment_μB": 0.0, "atoms_near": "Ni -1.65 0.30 1.75; Ni 2.32 -1.00 0.04; Ni 0.19 -2.39 -0.88; Ni 2.02 1.43 -0.85; Ni -2.43 -1.13 -0.27; Ta -0.48 2.61 -0.80; Ta 1.45 -0.28 -2.45; Ta -1.02 -2.41 1.21; Ta 0.49 -0.70 3.06; Ta 2.43 1.38 1.61; Ta -0.15 2.25 2.35"}, "moving_most_across_the_top": "Ni, 2.7 Å from the guest", "at_the_end": {"neighbours": {"Ni": {"count": 6, "shortest_Å": 2.59, "mean_Å": 2.66}, "Ta": {"count": 8, "shortest_Å": 2.86, "mean_Å": 3.07}}, "charge_e": 0.07, "volume_Å³": 16.5, "moment_μB": 0.0}, "jump_Å": 2.74, "neighbours_left_behind": 7, "other_atoms_that_moved_over_1_Å": ["Ni 2.8", "Ta 2.7"], "band": [[0.0, 0.0], [0.4, 0.47], [0.5, 0.7], [0.6, 0.63], [0.8, 0.62], [0.9, 0.61], [1.0, 1.27], [1.4, 1.68], [2.0, 1.15], [2.5, 0.09], [2.7, -0.18]], "other_bands'_tops_eV": ["1.74", "2.59", "2.50 (unfinished)", "3.64 (unfinished)"], "moved_with_spin": false, "rise_in_the_cell's_pressure_from_start_to_top_GPa": 0.73}}, {"cell": 1, "took_the_site_of_a_host_atom": "Ni", "solution_energy_eV": {"r²SCAN": 1.45, "PBEsol": 1.37, "RPBE": 1.47}, "barrier_eV": {"r²SCAN": 2.1, "PBEsol": 2.13, "RPBE": 2.0}, "top_over_the_element_eV": {"r²SCAN": 3.55, "PBEsol": 3.49, "RPBE": 3.47}, "end_over_start_eV": {"r²SCAN": 1.72, "PBEsol": 1.8, "RPBE": 1.76}, "log10_of_the_hop's_rate_per_s": {"100 °C": {"r²SCAN": -15.5, "PBEsol": -15.9, "RPBE": -14.2, "spread": 1.7}, "400 °C": {"r²SCAN": -2.6, "PBEsol": -2.8, "RPBE": -1.8, "spread": 1.0}}, "in_r²SCAN": {"start's_distance_from_the_void_Å": 2.7, "at_the_start": {"neighbours": {"Ni": {"count": 3, "shortest_Å": 2.48, "mean_Å": 2.62}, "Ta": {"count": 8, "shortest_Å": 2.75, "mean_Å": 2.94}}, "charge_e": -0.41, "volume_Å³": 18.3, "moment_μB": 0.0, "atoms_near": "Ni 0.08 2.13 -1.27; Ni -0.59 -1.46 2.15; Ni 0.58 2.42 1.11; Ta -2.57 0.17 0.98; Ta 2.55 1.18 0.07; Ta -1.87 -0.70 -2.01; Ta 1.80 -1.37 -1.71; Ta 2.21 -1.30 1.37; Ta -0.21 -2.92 -0.06; Ta 0.83 0.69 2.78; Ni -2.38 1.93 -0.85; Ni -2.46 -2.23 0.60; Ta 1.07 1.05 -3.15; Ni -2.02 2.43 1.63"}, "host_atoms_displaced_over_1_Å_at_the_start": {"Ni": 2}, "rise_in_the_cell's_pressure_on_insertion_GPa": 3.24, "estimated_change_at_a_relaxed_volume_eV": {"solution_energy": -0.21, "barrier": -0.09}, "at_the_top": {"neighbours": {"Ni": {"count": 5, "shortest_Å": 2.37, "mean_Å": 2.72}, "Ta": {"count": 6, "shortest_Å": 2.73, "mean_Å": 3.01}}, "charge_e": -0.06, "volume_Å³": 18.0, "moment_μB": 0.0, "atoms_near": "Ni -0.16 2.35 -0.29; Ni -0.91 -2.23 0.49; Ni 2.26 1.37 0.14; Ta 2.01 -1.79 -0.44; Ta -1.70 -0.09 2.27; Ta -2.77 -0.22 -0.70; Ta 1.93 0.46 -2.12; Ni -0.37 1.37 -2.68; Ni 2.33 -0.46 2.00; Ta 1.32 1.93 2.21; Ni -2.53 2.04 0.06; Ta 0.51 -2.54 2.41"}, "moving_most_across_the_top": "the guest", "at_the_end": {"neighbours": {"Ni": {"count": 5, "shortest_Å": 2.41, "mean_Å": 2.57}, "Ta": {"count": 7, "shortest_Å": 2.71, "mean_Å": 3.02}}, "charge_e": -0.09, "volume_Å³": 17.4, "moment_μB": 0.0}, "jump_Å": 2.71, "neighbours_left_behind": 5, "other_atoms_that_moved_over_1_Å": ["Ta 2.6"], "band": [[0.0, 0.0], [0.2, 0.52], [0.2, 1.51], [0.1, 1.58], [0.2, 1.49], [0.5, 1.45], [0.6, 1.51], [0.9, 1.78], [1.8, 2.07], [2.6, 1.83], [2.7, 1.78]], "other_bands'_tops_eV": ["2.53 (unfinished)", "2.95 (unfinished)", "4.46 (unfinished)", "5.31 (unfinished)", "4.03 (unfinished)"], "moved_with_spin": false, "rise_in_the_cell's_pressure_from_start_to_top_GPa": 0.65}}, {"cell": 2, "took_the_site_of_a_host_atom": "Ta", "solution_energy_eV": {"r²SCAN": 0.83, "PBEsol": 0.8, "RPBE": 1.0}, "barrier_eV": {"r²SCAN": 2.01, "PBEsol": 2.01, "RPBE": 1.83}, "top_over_the_element_eV": {"r²SCAN": 2.84, "PBEsol": 2.81, "RPBE": 2.83}, "end_over_start_eV": {"r²SCAN": 1.68, "PBEsol": 1.7, "RPBE": 1.57}, "log10_of_the_hop's_rate_per_s": {"100 °C": {"r²SCAN": -14.2, "PBEsol": -14.3, "RPBE": -11.8, "spread": 2.5}, "400 °C": {"r²SCAN": -1.9, "PBEsol": -1.9, "RPBE": -0.6, "spread": 1.3}}, "in_r²SCAN": {"start's_distance_from_the_void_Å": 1.6, "at_the_start": {"neighbours": {"Ni": {"count": 4, "shortest_Å": 2.62, "mean_Å": 2.8}, "Ta": {"count": 8, "shortest_Å": 2.78, "mean_Å": 2.98}}, "charge_e": -0.22, "volume_Å³": 18.5, "moment_μB": 0.0, "atoms_near": "Ni -0.31 2.47 -0.80; Ta -1.53 -1.85 1.41; Ni 2.41 -1.17 -0.75; Ta 1.86 0.97 -1.86; Ni 1.24 -2.05 1.55; Ta 2.53 0.25 1.35; Ta -2.83 0.59 0.01; Ni 1.53 2.44 0.63; Ta -1.55 -1.54 -2.08; Ta -1.27 0.84 2.62; Ta 0.59 -2.95 -0.78; Ni 1.03 -1.36 -2.71; Ta -1.96 1.33 -2.36"}, "host_atoms_displaced_over_1_Å_at_the_start": {"Ni": 2, "Ta": 2}, "rise_in_the_cell's_pressure_on_insertion_GPa": 3.17, "estimated_change_at_a_relaxed_volume_eV": {"solution_energy": -0.19, "barrier": -0.09}, "at_the_top": {"neighbours": {"Ni": {"count": 3, "shortest_Å": 2.46, "mean_Å": 2.6}, "Ta": {"count": 7, "shortest_Å": 2.6, "mean_Å": 2.79}}, "charge_e": -0.53, "volume_Å³": 17.6, "moment_μB": 0.0, "atoms_near": "Ni 1.54 1.87 -0.46; Ni -0.41 1.75 -1.86; Ta -1.91 0.31 1.73; Ta 0.70 -0.64 -2.51; Ni -0.83 2.56 0.53; Ta 2.69 -0.58 0.16; Ta -1.21 -2.51 0.07; Ta -2.62 -0.35 -1.16; Ta 0.82 -1.42 2.38; Ta 1.25 1.51 2.15; Ni 1.37 -2.79 0.31"}, "moving_most_across_the_top": "Ta, 2.7 Å from the guest", "at_the_end": {"neighbours": {"Ni": {"count": 4, "shortest_Å": 2.55, "mean_Å": 2.8}, "Ta": {"count": 8, "shortest_Å": 2.86, "mean_Å": 3.01}}, "charge_e": -0.06, "volume_Å³": 18.2, "moment_μB": 0.0}, "jump_Å": 2.6, "neighbours_left_behind": 7, "other_atoms_that_moved_over_1_Å": ["Ta 2.6", "Ta 2.4", "Ta 2.1", "Ni 2.0", "Ta 1.6", "Ta 1.2", "Ni 1.2", "Ta 1.2", "Ni 1.2", "Ta 1.1", "Ni 1.1"], "band": [[0.0, 0.0], [0.1, 0.19], [0.3, 0.33], [0.7, 1.04], [1.1, 1.85], [1.4, 2.01], [1.7, 1.98], [1.9, 1.83], [2.1, 1.75], [2.3, 1.8], [2.6, 1.56]], "other_bands'_tops_eV": ["2.16 (unfinished)", "3.46 (unfinished)", "5.08 (unfinished)"], "moved_with_spin": false, "rise_in_the_cell's_pressure_from_start_to_top_GPa": 0.68}}, {"cell": 2, "took_the_site_of_a_host_atom": "Ni", "solution_energy_eV": {"r²SCAN": 0.67, "PBEsol": 0.71, "RPBE": 0.96}, "barrier_eV": {"r²SCAN": 1.17, "PBEsol": 1.18, "RPBE": 1.08}, "top_over_the_element_eV": {"r²SCAN": 1.84, "PBEsol": 1.89, "RPBE": 2.03}, "end_over_start_eV": {"r²SCAN": 0.54, "PBEsol": 0.57, "RPBE": 0.48}, "log10_of_the_hop's_rate_per_s": {"100 °C": {"r²SCAN": -2.9, "PBEsol": -3.0, "RPBE": -1.6, "spread": 1.4}, "400 °C": {"r²SCAN": 4.4, "PBEsol": 4.3, "RPBE": 5.1, "spread": 0.8}}, "in_r²SCAN": {"start's_distance_from_the_void_Å": 1.9, "at_the_start": {"neighbours": {"Ni": {"count": 4, "shortest_Å": 2.41, "mean_Å": 2.58}, "Ta": {"count": 8, "shortest_Å": 2.87, "mean_Å": 3.02}}, "charge_e": -0.22, "volume_Å³": 18.0, "moment_μB": 0.0, "atoms_near": "Ni -1.37 1.21 -1.58; Ni 1.51 -0.51 1.94; Ni 1.04 1.88 1.58; Ni -0.43 2.70 -0.19; Ta -0.96 0.55 2.64; Ta 0.86 -2.55 -1.09; Ta 2.86 -0.51 -0.20; Ta 1.03 0.80 -2.64; Ta -0.47 -2.29 1.89; Ta -2.70 -1.03 0.85; Ta -1.39 -1.28 -2.43; Ta -2.94 1.78 0.28; Ta 2.05 2.86 -0.64"}, "host_atoms_displaced_over_1_Å_at_the_start": {"Ni": 1, "Ta": 1}, "rise_in_the_cell's_pressure_on_insertion_GPa": 3.15, "estimated_change_at_a_relaxed_volume_eV": {"solution_energy": -0.19, "barrier": -0.06}, "at_the_top": {"neighbours": {"Ni": {"count": 3, "shortest_Å": 2.5, "mean_Å": 2.53}, "Ta": {"count": 8, "shortest_Å": 2.87, "mean_Å": 3.02}}, "charge_e": -0.2, "volume_Å³": 18.4, "moment_μB": 0.0, "atoms_near": "Ni -0.47 2.33 -0.79; Ni 0.48 2.06 1.41; Ni 1.39 -0.61 2.05; Ta -1.14 -1.28 -2.30; Ta 1.09 -2.49 -0.95; Ta -2.55 -1.04 1.04; Ta 1.23 0.85 -2.54; Ta -0.84 0.57 2.82; Ta -0.38 -2.33 2.05; Ni 2.53 1.24 1.46; Ta 3.13 -0.56 -0.09; Ta -2.62 1.80 0.49; Ni -3.01 0.41 -1.59"}, "moving_most_across_the_top": "Ni, 2.5 Å from the guest", "at_the_end": {"neighbours": {"Ni": {"count": 5, "shortest_Å": 2.36, "mean_Å": 2.46}, "Ta": {"count": 5, "shortest_Å": 2.76, "mean_Å": 2.93}}, "charge_e": -0.12, "volume_Å³": 16.4, "moment_μB": 0.0}, "jump_Å": 2.1, "neighbours_left_behind": 6, "other_atoms_that_moved_over_1_Å": ["Ni 2.9", "Ni 2.6", "Ni 2.5", "Ni 2.3"], "band": [[0.0, 0.0], [0.2, 0.1], [0.2, 0.56], [0.3, 1.13], [0.4, 0.75], [0.6, 0.52], [1.2, 0.56], [1.6, 0.5], [1.8, 0.65], [1.9, 0.75], [2.1, 0.59]], "band's_warnings": ["neb_end_point"], "other_bands'_tops_eV": ["1.90", "1.81 (unfinished)", "3.01 (unfinished)"], "moved_with_spin": false, "rise_in_the_cell's_pressure_from_start_to_top_GPa": 0.44}}, {"cell": 3, "took_the_site_of_a_host_atom": "Ni", "solution_energy_eV": {"r²SCAN": 0.29, "PBEsol": 0.17, "RPBE": 0.34}, "barrier_eV": {"r²SCAN": 2.26, "PBEsol": 2.27, "RPBE": 2.06}, "top_over_the_element_eV": {"r²SCAN": 2.56, "PBEsol": 2.44, "RPBE": 2.41}, "end_over_start_eV": {"r²SCAN": 1.07, "PBEsol": 1.01, "RPBE": 0.99}, "log10_of_the_hop's_rate_per_s": {"100 °C": {"r²SCAN": -17.7, "PBEsol": -17.8, "RPBE": -15.0, "spread": 2.8}, "400 °C": {"r²SCAN": -3.8, "PBEsol": -3.8, "RPBE": -2.3, "spread": 1.5}}, "in_r²SCAN": {"start's_distance_from_the_void_Å": 3.4, "at_the_start": {"neighbours": {"Ni": {"count": 5, "shortest_Å": 2.47, "mean_Å": 2.58}, "Ta": {"count": 7, "shortest_Å": 2.83, "mean_Å": 3.09}}, "charge_e": 0.07, "volume_Å³": 17.2, "moment_μB": 0.0, "atoms_near": "Ni -1.21 2.12 -0.37; Ni -0.19 -1.22 2.14; Ni -0.26 -2.51 -0.11; Ni 1.46 2.11 -0.78; Ni 1.83 0.26 2.04; Ta 1.51 -1.53 -1.83; Ta -0.24 1.17 -2.74; Ta 0.47 2.51 1.66; Ta -2.66 0.55 1.52; Ta 3.17 0.21 -0.21; Ta -2.89 0.33 -1.28; Ta 2.17 -2.25 1.13"}, "host_atoms_displaced_over_1_Å_at_the_start": {"Ni": 5, "Ta": 2}, "rise_in_the_cell's_pressure_on_insertion_GPa": 3.23, "estimated_change_at_a_relaxed_volume_eV": {"solution_energy": -0.21, "barrier": -0.13}, "at_the_top": {"neighbours": {"Ni": {"count": 3, "shortest_Å": 2.43, "mean_Å": 2.5}, "Ta": {"count": 8, "shortest_Å": 2.69, "mean_Å": 3.1}}, "charge_e": -0.1, "volume_Å³": 18.5, "moment_μB": 0.0, "atoms_near": "Ni -0.10 1.87 1.54; Ni -2.20 -1.00 -0.77; Ni 0.54 -0.16 2.48; Ta 2.13 -0.09 -1.64; Ta -0.76 -0.42 -2.75; Ta -1.90 -1.01 1.93; Ta -0.27 -2.89 -0.99; Ta -2.46 1.68 -0.91; Ta 2.73 -0.91 1.41; Ni 2.17 -2.53 -0.41; Ta 0.21 2.51 -2.32; Ni -0.66 3.44 -0.05; Ta 0.43 -2.84 2.06"}, "moving_most_across_the_top": "Ni, 2.4 Å from the guest", "at_the_end": {"neighbours": {"Ni": {"count": 4, "shortest_Å": 2.46, "mean_Å": 2.56}, "Ta": {"count": 7, "shortest_Å": 2.75, "mean_Å": 2.97}}, "charge_e": -0.21, "volume_Å³": 17.5, "moment_μB": 0.0}, "jump_Å": 2.09, "neighbours_left_behind": 7, "other_atoms_that_moved_over_1_Å": ["Ni 2.7", "Ni 2.7"], "band": [[0.0, 0.0], [0.6, 0.7], [0.8, 1.95], [1.0, 1.77], [1.5, 2.29], [1.9, 1.71], [2.1, 1.07]], "other_bands'_tops_eV": ["3.54", "3.12 (unfinished)", "3.25 (unfinished)", "3.99 (unfinished)"], "moved_with_spin": false, "rise_in_the_cell's_pressure_from_start_to_top_GPa": 0.92}}, {"cell": 3, "took_the_site_of_a_host_atom": "Ni", "solution_energy_eV": {"r²SCAN": 1.96, "PBEsol": 1.91, "RPBE": 2.02}, "barrier_eV": {"r²SCAN": 1.61, "PBEsol": 1.66, "RPBE": 1.43}, "top_over_the_element_eV": {"r²SCAN": 3.57, "PBEsol": 3.58, "RPBE": 3.45}, "end_over_start_eV": {"r²SCAN": 1.47, "PBEsol": 1.48, "RPBE": 1.24}, "log10_of_the_hop's_rate_per_s": {"100 °C": {"r²SCAN": -8.9, "PBEsol": -9.6, "RPBE": -6.5, "spread": 3.1}, "400 °C": {"r²SCAN": 1.1, "PBEsol": 0.7, "RPBE": 2.4, "spread": 1.7}}, "in_r²SCAN": {"start's_distance_from_the_void_Å": 2.4, "at_the_start": {"neighbours": {"Ni": {"count": 5, "shortest_Å": 2.49, "mean_Å": 2.62}, "Ta": {"count": 7, "shortest_Å": 2.84, "mean_Å": 3.0}}, "charge_e": -0.09, "volume_Å³": 16.9, "moment_μB": 0.0, "atoms_near": "Ni 0.51 -1.22 2.11; Ni -0.14 0.95 -2.36; Ni -1.96 -1.68 0.49; Ni 1.42 1.12 1.97; Ni 1.98 -0.16 -1.89; Ta -2.49 1.27 -0.51; Ta -0.14 -1.94 -2.08; Ta 2.77 -0.51 0.46; Ta -0.56 2.57 1.25; Ta -1.72 0.00 2.44; Ta 1.55 2.39 -1.07; Ni -2.43 -0.96 -1.92; Ni 1.96 -2.48 -0.99; Ta 0.05 -3.48 0.39; Ni -1.01 3.06 -1.53"}, "host_atoms_displaced_over_1_Å_at_the_start": {"Ni": 3, "Ta": 1}, "rise_in_the_cell's_pressure_on_insertion_GPa": 3.39, "estimated_change_at_a_relaxed_volume_eV": {"solution_energy": -0.23, "barrier": -0.09}, "at_the_top": {"neighbours": {"Ni": {"count": 6, "shortest_Å": 2.42, "mean_Å": 2.61}, "Ta": {"count": 6, "shortest_Å": 2.66, "mean_Å": 2.98}}, "charge_e": 0.0, "volume_Å³": 16.4, "moment_μB": 0.0, "atoms_near": "Ni -0.68 -1.86 -1.38; Ni -0.11 0.56 -2.46; Ni -1.66 -0.72 1.82; Ta -0.04 1.95 1.81; Ni 0.15 -2.39 1.22; Ni 1.09 2.36 -0.78; Ni 2.23 0.49 -1.55; Ta 1.95 -1.97 -0.86; Ta 2.55 0.89 1.16; Ta -2.76 -0.25 -1.10; Ta -1.46 2.65 -0.91; Ta 0.95 -0.78 3.01; Ni 2.50 -1.86 1.49"}, "moving_most_across_the_top": "Ta, 2.9 Å from the guest", "at_the_end": {"neighbours": {"Ni": {"count": 6, "shortest_Å": 2.44, "mean_Å": 2.63}, "Ta": {"count": 6, "shortest_Å": 2.71, "mean_Å": 3.0}}, "charge_e": -0.01, "volume_Å³": 16.8, "moment_μB": 0.0}, "jump_Å": 2.5, "neighbours_left_behind": 6, "other_atoms_that_moved_over_1_Å": ["Ta 2.3", "Ta 1.8", "Ni 1.3", "Ni 1.2", "Ni 1.0"], "band": [[0.0, 0.0], [0.1, 0.22], [0.4, 0.51], [0.7, 0.79], [1.0, 0.83], [1.2, 1.07], [1.4, 0.92], [1.8, 1.12], [2.1, 1.35], [2.4, 1.64], [2.5, 1.47]], "other_bands'_tops_eV": ["1.66", "2.29", "2.14 (unfinished)", "2.38 (unfinished)", "2.44 (unfinished)"], "moved_with_spin": false, "rise_in_the_cell's_pressure_from_start_to_top_GPa": 0.64}}], "run_times": ["a search for paths on the learned potential PET-MAD-S 1.6 (101 atoms): 3,306 s on 16 vCPUs (Intel Xeon).", "r²SCAN relaxations and elastic bands in our DFT code, for a guest in a void, 12 runs (101 atoms): 54 to 150 s each on one H100.", "searches for saddles and their ends with a learned potential, and not DFT, 6 runs (101 atoms): 30 to 93 s each on one shared H100.", "searches for lower electronic states, and single points in r²SCAN, PBEsol and RPBE, in our DFT code, 7 runs (100 to 101 atoms): 60 to 227 s each on one H100.", "r²SCAN relaxation of an element's crystal in our DFT code (1 atoms): 19 s on 8 vCPUs (AMD EPYC).", "PBEsol relaxation of an element's crystal in our DFT code (1 atoms): 16 s on 8 vCPUs (AMD EPYC).", "RPBE relaxation of an element's crystal in our DFT code (1 atoms): 20 s on 8 vCPUs (AMD EPYC).", "searches for lower electronic states, and single points in r²SCAN, PBEsol and RPBE, in our DFT code, 2 runs (100 atoms): 58 to 72 s each on one H200."]}